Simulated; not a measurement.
{"formula": "AgBiSCl2", "space_group": "Cmcm", "property": "point defect", "of": {"defect": "O on Cl's site"}, "method": {"name": "r²SCAN supercell at one k-point, searched from several starting structures in PBEsol, corrected for its size, and set against HSE06's band edges", "program": "VASP 6.6.1, with our DFT code for the band edges and the permittivity, and pydefect 0.10.1 for the correction", "known_error": "Twenty-four acceptors' levels were 0.26 eV from measured ones on average, and mostly too deep; formation energies were 0.5 eV off for Schottky and Frenkel pairs, nearly all in halides, and a like calculation of neutral oxygen vacancies was 0.8 eV off."}, "notes": ["Charges from +1 to −1 were calculated, in a supercell of 50 atoms whose images lie 11.3 Å apart. There, at one mean-value k-point, away from Γ, VASP relaxed ten defect structures with PBEsol, and then, with r²SCAN, the best at each charge that the defect held. A relaxation stops, often at its first step in the second functional, once it is predicted to gain under 4 meV more in the first or 8 meV in the second, and that gain is counted. One that runs out of steps may have up to 50 meV left. The size correction (after Kumagai and Oba) uses a static permittivity taken as 14 to 166 by axis. In our DFT code's perturbation theory with r²SCAN a polar vibration is too near zero in frequency to fix the permittivity, and that vibration is taken as real and very soft.", "Only the nearest neighbours are listed, so longer bonds may be left out.", "The remaining notes are on the crystal's structure and ground state.", "r²SCAN puts Cu's and Ag's filled d levels too high, so such a compound's gap is typically 1 to 2 eV too narrow, and can close.", "With spin–orbit coupling a gap in r²SCAN is usually too narrow, so it needn't be nearer the real one than the gap without."], "caution": "Some of these results are doubtful; see the notes after them.", "structure": {"cell": {"a": 4.022, "b": 13.846, "c": 8.741}, "sites": [["Ag", "4a", 0, 0, 0], ["Bi", "4c", 0, 0.2911, 0.25], ["S", "4c", 0, 0.9186, 0.25], ["Cl", "8f", 0, 0.3427, 0.5614]], "relaxed_in": "r²SCAN", "starting_structure": "a measured one from the Crystallography Open Database"}, "values": {"host_band_gap_eV": 1.96, "stable_charges": [-1], "further_charges_may_be_stable": true, "transition_levels": [], "formation_energy_with_fermi_level_at_valence_band_top_eV": {"-1": 1.89}, "formation_energy_with_fermi_level_in_mid_gap_eV": 0.91, "growth_for_these_energies": {"favours_the_defect": "most", "chemical_potentials_from_elements_at_0_K_eV": {"O": -1.88, "Cl": -1.23}, "in_equilibrium_with": ["solid Ag₂Bi₂S₃Cl₂ from the Materials Project", "solid Ag₂S from the Materials Project", "solid BiOCl from the Materials Project", "solid Bi₂(SO₄)₃ from the Materials Project"]}}, "ground_state": {"method": "r²SCAN", "program": "our DFT code", "energy_above_hull_meV_per_atom": 0, "magnetic_order": "none"}, "notes_on_the_results": {"notes": ["Aligned by the mean electrostatic potential, HSE06's valence-band top lies 0.55 eV below r²SCAN's, and its conduction-band bottom 0.13 eV above r²SCAN's, whose gap is 1.28 eV with the supercell's settings. These values leave out spin–orbit coupling, which narrows the ground state's gap by 0.39 eV. Unless it is said below, a deep level stays put while those edges move, so its depth changes by that edge's shift.", "It isn't known whether the defect can turn positive.", "At a charge of −1, it has 3 Bi at 2.16 to 2.39 Å and 1 Cl at 3.16 Å, where Cl had 3 Bi at 2.81 to 3.19 Å, 2 Ag at 3.01 Å and 1 Cl at 3.30 Å (of which 2 Ag are now 3.81 Å away), and lies 0.8 Å off the site. At a charge of 0 the defect has the localised hole. 29% of its orbital is on one Ag, with 21% on another Ag and 14% on one S, up to 4.4 Å away. The first Ag's 2 bonds to S, of 2.47 Å, change by between −0.03 and +0.03 Å, and its 3 bonds to Cl, of 2.91 to 3.04 Å, shorten by between 0.10 and 0.15 Å.", "At a charge of +1 it or the atoms near it can rearrange, but the best such structure that was found misses being stable by 0.67 eV where it comes nearest: it has 1 Cl at 1.72 Å and 2 Bi at 2.36 to 2.40 Å, where Cl had 3 Bi at 2.81 to 3.19 Å, 2 Ag at 3.01 Å and 1 Cl at 3.30 Å (of which 2 Ag are now 4.10 to 4.15 Å away and 1 Bi is now 4.89 Å away), and lies 1.9 Å off the site, and one Cl atom has moved 0.7 Å off its site.", "The following capture's numbers are only for information, and aren't settled, since the energy of one of its two charges isn't. At a charge of 0 the defect can capture an electron from the conduction-band bottom, which frees 1.65 eV. The atoms then move, by 6.1 amu^½ Å in mass-weighted distance, and give 0.40 eV to phonons, so the emission peaks at 1.25 eV. Of that relaxation, 0.19 eV is the correction for the cell's size, mostly for the ions' polarisation beyond it. The motion and its forces are only those within the cell. By the forces that set off that motion, the phonons' mean energy is 20 meV, and so the Huang–Rhys factor is 20. That makes the band 0.21 eV wide at half its height in the cold, and 0.35 eV at 300 K. The two states' parabolas cross 0.96 eV up, which is the classical barrier to capture without light. Any error in HSE06's gap passes into these energies.", "A hole traps itself beside it by 0.31 eV, and in the perfect crystal by perhaps 0.19 eV, so the defect hardly binds it, and the energy and levels at a charge of 0 aren't counted.", "These numbers aren't settled, and are only for information. With the Fermi level at the valence-band top, the formation energy came out at 2.25 eV at a charge of +1 and 1.58 eV at 0. A localised carrier's energy is from an orbital of the distorted cell without it, and moves with its band edge from r²SCAN to HSE06. Counted from the valence-band top, the runs put the level (0/−1) at 0.31 eV.", "Cl₂ and O₂ are taken as no richer than at 1000 K and 1 bar, and all else is at 0 K. With the Fermi level less than 0.07 eV below the conduction-band bottom its energy is below zero, so it would form until it had pushed the Fermi level back."]}, "run_times": {"this_property": ["Our DFT code, r²SCAN single point, 2 runs (10 atoms): 8 s (40 k-points) and 18 s (162 k-points) on 4 vCPUs (AMD EPYC).", "Our DFT code, HSE06 single point with band energies (10 atoms, 81 k-points, bands at 2 k-points): 68 s on 16 vCPUs (AMD EPYC).", "Our DFT code, r²SCAN single point with band energies (10 atoms, 96 k-points, bands at 4 k-points): 12 s on 4 vCPUs (Intel Xeon).", "Our DFT code, r²SCAN DFPT Γ-point phonons, permittivity and Born charges with their ground state (10 atoms, 120 k-points, further k-points of its own for the field's response): 61 s on 16 vCPUs (AMD EPYC).", "Our DFT code, r²SCAN DFPT Γ-point phonons with their ground state (10 atoms, 400 k-points): 73 s on 16 vCPUs (AMD EPYC).", "pydefect, finite-size charge corrections, 16 runs: 2 to 3 s each on 4 vCPUs, summing to 35 s.", "Its runs, timed or not, include those on the perfect crystal, and any on an element, but not those behind its hull of competing phases."]}}